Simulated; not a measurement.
{"formula": "CaCu6Sn2", "space_group": "P4/mmm", "property": "band gap", "method": {"name": "HSE06, without phonons or spin–orbit coupling", "program": "dft", "known_error": "In our tests HSE06 closed several narrow gaps, of up to 0.3 eV, and an optical one of 0.75 eV. A zero can also be false where the real crystal has a lower symmetry."}, "values": {"band_gap_eV": 0.0, "band_gap_with_spin_orbit_eV": null}, "structure": {"cell": {"a": 4.262, "c": 8.383}, "sites": [["Ca", "1a", 0, 0, 0], ["Cu", "1b", 0, 0, 0.5], ["Cu", "1d", 0.5, 0.5, 0.5], ["Cu", "4i", 0, 0.5, 0.3452], ["Sn", "2h", 0.5, 0.5, 0.1705]], "relaxed_in": "r²SCAN", "starting_structure": "a guess, made by putting other elements into a known structure and scaling its cell"}, "ground_state": {"method": "r²SCAN", "program": "dft", "energy_above_hull_meV_per_atom": 91, "band_gap_eV": 0.0, "band_gap_with_spin_orbit_eV": 0.0, "magnetic_order": "none"}, "notes_on_the_results": {"notes": ["HSE06 with spin–orbit coupling wasn't run, since so plain a metal would have no gap with it either."]}, "run_times": {"this_property": ["HSE06 single point with band energies (9 atoms, 128 k-points, bands at 3 k-points): 32 s on 16 vCPUs (AMD EPYC)."]}}